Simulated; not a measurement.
{"formula": "La2MnFeO6", "space_group": "C2/m", "property": "magnetic ordering temperature, exchange couplings and magnons", "method": {"name": "r²SCAN linear response, with a classical Monte Carlo", "program": "The DFT code and UppASD 6.0.2"}, "notes": ["These values belong to the calculated collinear order, which may well not be the real one, and another order would have others.", "The spins are turned slightly, with all the electrons free to relax, and the energy is mapped on E = −Σ J e·e over pairs of unit vectors, so a positive J favours parallel spins.", "The response leaves out the U with which the crystal was relaxed.", "The model leaves out anisotropy, which can hold a collinear order against a small gain.", "The Curie–Weiss temperature is much rougher than an ordering temperature, and can have the wrong sign where couplings compete.", "A coupling's neighbours are the number of such pairs that an atom of its first site has, on average.", "An element's sites are numbered as they come in the structure.", "The remaining notes are on the crystal's structure and ground state.", "In our tests on oxides, the gap in r²SCAN with a U missed measured ones by 0.5 eV on average, and was about as often too wide as too narrow.", "r²SCAN+U can choose the wrong magnetic order, or give one to a crystal that really has none.", "With a U, an order of the d orbitals can distort a crystal far more than it really does."], "caution": "Some of these results are doubtful; see the notes after them.", "structure": {"cell": {"a": 9.722, "b": 5.462, "c": 5.528, "beta": 123.5}, "sites": [["La", "4i", 0.2524, 0, 0.7612], ["Mn", "2a", 0, 0, 0], ["Fe", "2d", 0, 0.5, 0.5], ["O", "4i", 0.2619, 0, 0.346], ["O", "8j", 0.0465, 0.2461, 0.8026]], "relaxed_in": "r²SCAN+U (U = 1.7 eV on Mn and 2.5 eV on Fe)", "starting_structure": "a calculated one from the Open Quantum Materials Database"}, "values": {"neel_temperature_K": null, "mean_field_temperature_K": null, "curie_weiss_temperature_K": -366, "model_keeps_the_order": false, "magnon_bandwidth_meV": null, "mean_spins_with_what_they_induce_μB": {"Mn": 4.0, "Fe": 4.76}, "chief_couplings": [{"pair": "Mn–Fe", "distance_Å": 3.89, "neighbours": 4, "spins": "parallel", "J_meV": -4.7}, {"pair": "Mn–Fe", "distance_Å": 4.05, "neighbours": 2, "spins": "opposed", "J_meV": -31.5}, {"pair": "Mn–Mn", "distance_Å": 5.58, "neighbours": 4, "spins": "opposed", "J_meV": -1.9}, {"pair": "Mn–Mn", "distance_Å": 5.66, "neighbours": 4, "spins": "opposed", "J_meV": -2.8}, {"pair": "Fe–Fe", "distance_Å": 5.66, "neighbours": 4, "spins": "opposed", "J_meV": -1.3}, {"pair": "Fe–Fe", "distance_Å": 7.77, "neighbours": 4, "spins": "parallel", "J_meV": -1.9}, {"pair": "Fe–Fe", "distance_Å": 8.11, "neighbours": 2, "spins": "parallel", "J_meV": 1.7}]}, "ground_state": {"method": "r²SCAN+U", "program": "dft", "energy_above_hull_meV_per_atom": 21, "magnetic_order": "antiferromagnetic"}, "notes_on_the_results": {"notes": ["In this calculation it is an insulator, with a gap of 0.26 eV. That is judged on a k-mesh, between whose points so narrow a gap may close. The moment on O2 (0.14 μB) counts as induced, and not as a spin. Induced moments are by Hirshfeld's partitioning.", "All of one atom's couplings add up to: Mn +61.1, Fe +44.2 meV. In such a sum each counts as positive where it favours this order. The model fades them out between 7 and 14 Å, and each sum is of the faded ones, though the chief couplings are given whole. In the model, parallel spins lie 75 meV per spin above this order, with the structure held.", "Cooled in UppASD, the model ends in a spiral or canted state, 9.8 meV per spin below this order. That gain is 27.1% of the cooled state's energy. In that state the Mn–Fe pairs at 3.89 Å that are parallel in this order have a mean cosine of −0.26, and the Mn–Mn pairs at 5.66 Å that are opposed in this order have a mean cosine of +0.26.", "In a classical Monte Carlo (UppASD) the cooled state orders at 103 K, against 280 K in mean field. Since that state isn't the collinear order that was calculated, neither of its temperatures is given as a value. Couplings from small turns may not hold so far from the calculated order, so they suggest only that turning some spins would lower it.", "The response is on a k-mesh of 108 points, with a smearing of 0.05 eV.", "With the same couplings, quantum spins that all had one S would have mean-field and Curie–Weiss temperatures (S + 1)/S times as large as these classical ones. But the model's moments differ in size, and if the real spins do too, no such factor holds.", "For Cr, Mn, Fe and Ni, r²SCAN's couplings are usually too strong (judging by Alaei et al., arXiv:2504.15764). Classical spins order too low, which partly hides that in the temperature.", "The remaining notes are on the crystal's structure and ground state.", "The crystal's relaxation began in space group R-3 with 10 atoms in the primitive cell, and didn't keep that symmetry."]}, "run_times": {"this_property": ["r²SCAN single point (20 atoms, 75 k-points, spin-polarised, light settings): 18 s on 16 vCPUs (AMD EPYC).", "r²SCAN single point with exchange couplings (20 atoms, 108 k-points, spin-polarised): 3.6 min on 16 vCPUs (Intel Xeon).", "UppASD, classical Heisenberg Monte Carlo temperature scan with the model's ground state (4 spins and 364 couplings per cell, supercells of some thousands of spins): 4.3 min on 2 vCPUs (AMD EPYC).", "Together these used 72 vCPU-minutes."]}}